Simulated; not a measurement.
{"formula": "MgAl2O4", "space_group": "Fd-3m", "property": "a dopant's or impurity's charge states, levels and formation energy", "of": {"defect": "interstitial W"}, "series": ["Guests between the atoms in MgAl2O4 (Fd-3m)", "W between the atoms in different crystals"], "results": {"r²SCAN": {"method": {"name": "r²SCAN supercell at one k-point, searched from several starting structures in PBEsol, corrected for its size, and set against HSE06's band edges, with the energies of the states that are stable or nearly so from a larger supercell of 182 atoms", "program": "VASP 6.6.1 for the supercells and the alignment of the band edges, and our DFT code for the host's permittivities, gap in HSE06 and competing phases, with our own scripts for the search, the relaxations and the size correction", "known_error": "As it's run here, against 10 measured levels of interstitials (all in Si or Ge), this method was 0.08 eV off on average, or 7% of the gap (18% at worst), where guessing mid-gap is 27% off. Any that it didn't find in the gap (2) count as at its edge. That passed our mark. As it's run here, against 33 measured levels of 4d and 5d metals on a site (21 in Si or Ge), this method was 0.18 eV off on average, or 14% of the gap (35% at worst), and mostly too high, where guessing mid-gap is 26% off. Any that it didn't find in the gap (5) count as at its edge. That passed our mark. The tests of the method as it's run here weren't blind: the calculation, and our rules for which values count, were refined after results on those cases had been seen, though nothing was fitted to them. Formation energies were checked only for 8 interstitial 3d metals in Si, and were 0.43 eV (16%) from measured ones on average, and mostly too low.", "formation_energies": "They are VASP's, all lowered by 0.18 eV, which is our DFT code's difference from it on single points at a charge of +3, each with its own elements. That is because VASP's PAW files here are lighter. At a charge of +6 the shifted energy still lies about 0.41 eV above our DFT code's."}, "values": {"host_band_gap_in_HSE06_eV": 7.18, "stable_charges": [6, 5, 4, 3, 2, 1, 0, -1, -2], "transition_levels": [{"charges": "+6/+5", "above_valence_band_eV": 0.92, "below_conduction_band_eV": 6.26}, {"charges": "+5/+4", "above_valence_band_eV": 1.9, "below_conduction_band_eV": 5.28}, {"charges": "+4/+3", "above_valence_band_eV": 2.66, "below_conduction_band_eV": 4.52}, {"charges": "+3/+2", "above_valence_band_eV": 4.78, "below_conduction_band_eV": 2.4}, {"charges": "+2/+1", "above_valence_band_eV": 5.37, "below_conduction_band_eV": 1.81}, {"charges": "+1/0", "above_valence_band_eV": 5.72, "below_conduction_band_eV": 1.46}, {"charges": "0/-1", "above_valence_band_eV": 6.43, "below_conduction_band_eV": 0.75}, {"charges": "-1/-2", "above_valence_band_eV": 6.86, "below_conduction_band_eV": 0.32}], "formation_energy_with_fermi_level_at_valence_band_top_eV": {"+4": -5.65, "+3": -2.98, "+2": 1.79, "+1": 7.16, "0": 12.88, "-1": 19.32, "-2": 26.18, "-3": 33.37, "-4": 41.04}, "formation_energy_with_fermi_level_in_mid_gap_eV": 7.79, "growth_for_these_energies": {"favours_the_defect": "most", "chemical_potentials_from_elements_at_0_K_eV": {"W": 0.0}, "in_equilibrium_with": ["elemental W"]}, "unpaired_electrons": {"+6": 0, "+5": 1, "+4": 2, "+3": 3, "+2": 2, "+1": 1, "0": 0, "-1": 1, "-2": 0}, "capture_of_a_carrier": {"charge_before": 4, "captures": "electron", "zero_phonon_line_eV": 4.52, "relaxation_energy_eV": 1.2, "mean_phonon_energy_meV": 91, "huang_rhys_factor": 13.2, "classical_barrier_to_nonradiative_capture_eV": 2.29, "emission_peak_if_radiative_eV": 3.32, "emission_width_at_300_K_eV": 0.8}}, "bader_charges": {"method": "Bader's partition of r²SCAN's density in our DFT code, on VASP's structures and spins, in units of e. They are usually much smaller than formal charges.", "by_the_cell's_charge": {"+6": {"guest": 3.2, "nearest_neighbours": [{"element": "O", "count": 6, "mean_charge": -1.43, "in_the_perfect_crystal": -1.73}]}, "+5": {"guest": 2.82, "nearest_neighbours": [{"element": "O", "count": 6, "mean_charge": -1.5, "in_the_perfect_crystal": -1.73}]}, "+4": {"guest": 2.35, "nearest_neighbours": [{"element": "O", "count": 6, "mean_charge": -1.57, "in_the_perfect_crystal": -1.73}]}, "+3": {"guest": 1.89, "nearest_neighbours": [{"element": "O", "count": 6, "mean_charge": -1.63, "in_the_perfect_crystal": -1.73}]}, "+2": {"guest": 1.29, "nearest_neighbours": [{"element": "Mg", "count": 2, "mean_charge": 1.73, "in_the_perfect_crystal": 1.75}, {"element": "O", "count": 6, "mean_charge": -1.66, "in_the_perfect_crystal": -1.73}]}, "+1": {"guest": 0.48, "nearest_neighbours": [{"element": "O", "count": 2, "mean_charge": -1.57, "in_the_perfect_crystal": -1.73}]}, "0": {"guest": -0.13, "nearest_neighbours": [{"element": "O", "count": 2, "mean_charge": -1.59, "in_the_perfect_crystal": -1.73}]}, "−1": {"guest": -0.8, "nearest_neighbours": [{"element": "Al", "count": 1, "mean_charge": 2.41, "in_the_perfect_crystal": 2.59}, {"element": "O", "count": 4, "mean_charge": -1.63, "in_the_perfect_crystal": -1.73}]}, "−2": {"guest": -1.36, "nearest_neighbours": [{"element": "Al", "count": 1, "mean_charge": 2.39, "in_the_perfect_crystal": 2.59}, {"element": "O", "count": 4, "mean_charge": -1.65, "in_the_perfect_crystal": -1.73}]}}}, "second_code": {"method": "Our DFT code repeated the stable states in r²SCAN as single points on VASP's structures and spins, with its own PAW files and its own energies of the elements. It then searched each for a lower electronic state, with the spin free and the atoms held. The structures, the band edges, any change in a larger supercell and any hydrogen-like estimate are taken from the first calculation, so those aren't checked.", "levels_above_valence_band": {"(+6/+5)": {"VASP_eV": 0.92, "dft_eV": 1.09, "difference_as_percent_of_the_gap": 2.4}, "(+5/+4)": {"VASP_eV": 1.9, "dft_eV": 2.03, "difference_as_percent_of_the_gap": 1.8}, "(+4/+3)": {"VASP_eV": 2.66, "dft_eV": 2.77, "difference_as_percent_of_the_gap": 1.5}, "(+3/+2)": {"VASP_eV": 4.78, "dft_eV": 4.86, "difference_as_percent_of_the_gap": 1.2}, "(+2/+1)": {"VASP_eV": 5.37, "dft_eV": 5.35, "difference_as_percent_of_the_gap": -0.2}, "(+1/0)": {"VASP_eV": 5.72, "dft_eV": 5.71, "difference_as_percent_of_the_gap": -0.1}, "(0/−1)": {"VASP_eV": 6.43, "dft_eV": 6.44, "difference_as_percent_of_the_gap": 0.1}, "(−1/−2)": {"VASP_eV": 6.86, "dft_eV": 6.89, "difference_as_percent_of_the_gap": 0.3}}, "formation_energy_from_the_elements_in_mid_gap": {"VASP_eV": 7.97, "dft_eV": 7.79, "difference_as_percent": -2.3}, "search_by_charge": {"+6": "It found no state more than 0.05 eV lower.", "+5": "It found no state more than 0.05 eV lower.", "+4": "It found no state more than 0.05 eV lower.", "+3": "It found no state more than 0.05 eV lower.", "+2": "It found no state more than 0.05 eV lower.", "+1": "It found no state more than 0.05 eV lower.", "0": "It found no state more than 0.05 eV lower.", "−1": "It found no state more than 0.05 eV lower.", "−2": "It found no state more than 0.05 eV lower."}}, "g0w0": {"method": "Our DFT code ran G₀W₀ from r²SCAN, without spin–orbit coupling, on the host's own cell, with a k-mesh of 3×3×3, and on the defect's closed shells, with the supercell's 84 sites and one k-point. A closed shell's quasiparticle gives the level with the atoms held, and our own code corrects that for the cell's size, taking its charge as a point. VASP's energy of the relaxation that follows is added where an electron leaves, and subtracted where one arrives. A level that takes several electrons at once is the mean of its steps. These levels weren't converged in the cell's size or checked against measurements, and a d or f level can depend strongly on the functional from which G₀W₀ starts.", "host's_gap_eV": 8.76, "levels": {"(+6/+5)": {"r²SCAN's_level_as_percent_of_HSE06's_gap": 13, "G₀W₀'s_level_above_its_valence_band_eV": 1.5, "as_percent_of_its_gap": 17, "steps": [{"from_charge": 6, "to_charge": 5, "G₀W₀'s_level_with_the_atoms_held_eV": 2.44, "r²SCAN's_relaxation_energy_eV": 1.22, "change_in_a_larger_supercell_eV": 0.28}]}, "(+1/0)": {"r²SCAN's_level_as_percent_of_HSE06's_gap": 80, "G₀W₀'s_level_above_its_valence_band_eV": 6.53, "as_percent_of_its_gap": 74, "steps": [{"from_charge": 0, "to_charge": 1, "G₀W₀'s_level_with_the_atoms_held_eV": 5.21, "r²SCAN's_relaxation_energy_eV": 1.24, "change_in_a_larger_supercell_eV": 0.07}]}, "(0/−1)": {"r²SCAN's_level_as_percent_of_HSE06's_gap": 90, "G₀W₀'s_level_above_its_valence_band_eV": 7.27, "as_percent_of_its_gap": 83, "steps": [{"from_charge": 0, "to_charge": -1, "G₀W₀'s_level_with_the_atoms_held_eV": 8.83, "r²SCAN's_relaxation_energy_eV": 1.43, "change_in_a_larger_supercell_eV": -0.12}]}, "(−1/−2)": {"r²SCAN's_level_as_percent_of_HSE06's_gap": 96, "G₀W₀'s_level_above_its_valence_band_eV": 7.68, "as_percent_of_its_gap": 88, "steps": [{"from_charge": -2, "to_charge": -1, "G₀W₀'s_level_with_the_atoms_held_eV": 6.52, "r²SCAN's_relaxation_energy_eV": 1.02, "further_fall_to_the_orientation_as_found_eV": 0.13, "note": "That relaxation is to the final state as relaxed again from its copy nearest the initial structure. The further fall is probably an artefact of this supercell and its k-point. It enters the level as a relaxation does, since the larger supercell's change counts from the orientation as found.", "change_in_a_larger_supercell_eV": 0.01}]}}}}, "HSE06": {"method": {"name": "HSE06 supercell at one k-point, with the atoms relaxed from where r²SCAN left them after a search in PBEsol, and corrected for its size, with r²SCAN's changes of energy in a larger supercell of 182 atoms", "program": "Our DFT code, after the semilocal runs in VASP 6.6.1, with our own scripts for the search, the relaxations and the size correction", "known_error": "As it's run here, against 9 measured levels of interstitials (all in Si or Ge), this method was 0.13 eV off on average, or 12% of the gap (28% at worst), where guessing mid-gap is 26% off. Any that it didn't find in the gap (2) count as at its edge. That missed our pass mark, since it lacked over a fifth of the levels. It gave no value for 1 more. As it's run here, against 33 measured levels of 4d and 5d metals on a site (21 in Si or Ge), this method was 0.12 eV off on average, or 10% of the gap (32% at worst), and mostly too high, where guessing mid-gap is 26% off. Any that it didn't find in the gap (6) count as at its edge. That passed our mark. The tests of the method as it's run here weren't blind: the calculation, and our rules for which values count, were refined after results on those cases had been seen, though nothing was fitted to them."}, "values": {"host_band_gap_eV": 7.18, "stable_charges": [6, 5, 4, 3, 2, 1, 0, -1, -2, -3], "transition_levels": [{"charges": "+6/+5", "above_valence_band_eV": 0.88, "below_conduction_band_eV": 6.3}, {"charges": "+5/+4", "above_valence_band_eV": 1.87, "below_conduction_band_eV": 5.31}, {"charges": "+4/+3", "above_valence_band_eV": 2.71, "below_conduction_band_eV": 4.47}, {"charges": "+3/+2", "above_valence_band_eV": 4.71, "below_conduction_band_eV": 2.47}, {"charges": "+2/+1", "above_valence_band_eV": 5.48, "below_conduction_band_eV": 1.71}, {"charges": "+1/0", "above_valence_band_eV": 5.6, "below_conduction_band_eV": 1.58}, {"charges": "0/-1", "above_valence_band_eV": 6.4, "below_conduction_band_eV": 0.78}, {"charges": "-1/-2", "above_valence_band_eV": 6.74, "below_conduction_band_eV": 0.44}, {"charges": "-2/-3", "above_valence_band_eV": 7.17, "below_conduction_band_eV": 0.01}], "capture_of_a_carrier": {"charge_before": 4, "captures": "electron", "zero_phonon_line_eV": 4.47, "relaxation_energy_eV": 1.13, "mean_phonon_energy_meV": 92, "huang_rhys_factor": 12.3, "classical_barrier_to_nonradiative_capture_eV": 2.47, "emission_peak_if_radiative_eV": 3.34, "emission_width_at_300_K_eV": 0.78}}, "second_code": {"method": "For a random sample, VASP repeated this study in HSE06 with its own PAW files, from the same structures of r²SCAN's, which it relaxed. It shares the host's gap, the step from the supercell's k-point to the valence-band top, the permittivity and r²SCAN's changes in a larger supercell. It tried only the spins that r²SCAN had, and made no search for a lower state.", "levels_above_valence_band": {"(+6/+5)": {"dft_eV": 0.88, "VASP_eV": 0.69, "difference_as_percent_of_the_gap": -2.7}, "(+5/+4)": {"dft_eV": 1.87, "VASP_eV": 1.72, "difference_as_percent_of_the_gap": -2.1}, "(+4/+3)": {"dft_eV": 2.71, "VASP_eV": 2.55, "difference_as_percent_of_the_gap": -2.2}, "(+3/+2)": {"dft_eV": 4.71, "VASP_eV": 4.69, "difference_as_percent_of_the_gap": -0.3}, "(+2/+1)": {"dft_eV": 5.48, "VASP_eV": 5.54, "difference_as_percent_of_the_gap": 0.8}, "(+1/0)": {"dft_eV": 5.6, "VASP_eV": 5.59, "difference_as_percent_of_the_gap": -0.2}, "(0/−1)": {"dft_eV": 6.4, "VASP_eV": 6.36, "difference_as_percent_of_the_gap": -0.6}, "(−1/−2)": {"dft_eV": 6.74, "VASP_eV": 6.73, "difference_as_percent_of_the_gap": -0.3}}, "differences": "The charges that come out stable in the supercell, before any doubt of them, are +6, +5, +4, +3, +2, +1, 0, −1, −2, −3 in our DFT code, but +6, +5, +4, +3, +2, +1, 0, −1, −2 in VASP.", "formation_energy_from_the_elements_in_mid_gap": {"dft_eV": 7.87, "VASP_eV": 7.92, "difference_as_percent": 0.7}}}, "DD-RSH-CAM": {"method": {"name": "DD-RSH-CAM supercell at one k-point, with the atoms relaxed from where r²SCAN left them after a search in PBEsol, and corrected for its size, with r²SCAN's changes of energy in a larger supercell of 182 atoms", "program": "Our DFT code, after the semilocal runs in VASP 6.6.1, with our own scripts for the search, the relaxations and the size correction", "known_error": "As it's run here, against 9 measured levels of interstitials (all in Si or Ge), this method was 0.23 eV off on average, or 20% of the gap (54% at worst), and mostly too high, where guessing mid-gap is 26% off. Any that it didn't find in the gap (2) count as at its edge. That missed our pass mark, since it lacked over a fifth of the levels. It gave no value for 1 more. As it's run here, against 31 measured levels of 4d and 5d metals on a site (21 in Si or Ge), this method was 0.17 eV off on average, or 13% of the gap (32% at worst), and mostly too high, where guessing mid-gap is 25% off. Any that it didn't find in the gap (6) count as at its edge. That passed our mark. It gave no value for 2 more. The tests of the method as it's run here weren't blind: the calculation, and our rules for which values count, were refined after results on those cases had been seen, though nothing was fitted to them."}, "values": {"host_band_gap_eV": 9.23, "stable_charges": [6, 5, 4, 3, 2, 0, -1, -2, -3, -4], "further_charges_may_be_stable": true, "transition_levels": [{"charges": "+6/+5", "above_valence_band_eV": 2.07, "below_conduction_band_eV": 7.16}, {"charges": "+5/+4", "above_valence_band_eV": 3.08, "below_conduction_band_eV": 6.16}, {"charges": "+4/+3", "above_valence_band_eV": 3.82, "below_conduction_band_eV": 5.41}, {"charges": "+3/+2", "above_valence_band_eV": 6.3, "below_conduction_band_eV": 2.94}, {"charges": "+2/0", "above_valence_band_eV": 7.19, "below_conduction_band_eV": 2.04}, {"charges": "0/-1", "above_valence_band_eV": 7.9, "below_conduction_band_eV": 1.34}, {"charges": "-1/-2", "above_valence_band_eV": 8.09, "below_conduction_band_eV": 1.14}, {"charges": "-2/-3", "above_valence_band_eV": 8.57, "below_conduction_band_eV": 0.66}, {"charges": "-3/-4", "above_valence_band_eV": 9.1, "below_conduction_band_eV": 0.13}], "capture_of_a_carrier": {"charge_before": 4, "captures": "electron", "zero_phonon_line_eV": 5.41, "relaxation_energy_eV": 1.28, "mean_phonon_energy_meV": 94, "huang_rhys_factor": 13.7, "classical_barrier_to_nonradiative_capture_eV": 3.33, "emission_peak_if_radiative_eV": 4.13, "emission_width_at_300_K_eV": 0.84}}, "second_code": {"method": "For a random sample, VASP repeated this study in DD-RSH-CAM with its own PAW files, from the same structures of r²SCAN's, which it relaxed. It shares the host's gap, the step from the supercell's k-point to the valence-band top, the permittivity and r²SCAN's changes in a larger supercell. It tried only the spins that r²SCAN had, and made no search for a lower state.", "levels_above_valence_band": {"(+6/+5)": {"dft_eV": 2.07, "VASP_eV": 1.76, "difference_as_percent_of_the_gap": -3.4}, "(+5/+4)": {"dft_eV": 3.08, "VASP_eV": 2.87, "difference_as_percent_of_the_gap": -2.3}, "(+4/+3)": {"dft_eV": 3.82, "VASP_eV": 3.57, "difference_as_percent_of_the_gap": -2.8}, "(+3/+2)": {"dft_eV": 6.3, "VASP_eV": 6.19, "difference_as_percent_of_the_gap": -1.2}, "(+2/0)": {"dft_eV": 7.19, "VASP_eV": 7.13, "difference_as_percent_of_the_gap": -0.7}, "(0/−1)": {"dft_eV": 7.89, "VASP_eV": 7.78, "difference_as_percent_of_the_gap": -1.2}, "(−1/−2)": {"dft_eV": 8.09, "VASP_eV": 8.02, "difference_as_percent_of_the_gap": -0.8}, "(−2/−3)": {"dft_eV": 8.57, "VASP_eV": 8.46, "difference_as_percent_of_the_gap": -1.3}, "(−3/−4)": {"dft_eV": 9.11, "VASP_eV": 9.04, "difference_as_percent_of_the_gap": -0.7}}}}}, "formation_energy_from_the_elements_in_mid_gap": {"about": "The guest comes from its element at 0 K, and any atom that it replaces returns to its own, so no compound limits their chemical potentials. The Fermi level is in the middle of HSE06's gap, and each method has its own lowest charge there. The elements have r²SCAN's structures and magnetic orders in each method, but for weak moments and moves worth under 0.05 eV, and any change that r²SCAN found in a larger supercell is added in each. Unless it's noted otherwise, the r²SCAN and rev-vdW-DF2 values are VASP's, shifted by our DFT code's difference from it on single points in r²SCAN. The HSE06 value comes from the same code and supercells as its levels, with no dispersion forces. The rev-vdW-DF2 value comes from single points in VASP on r²SCAN's structures and spins, at each charge within 0.5 eV of the lowest in r²SCAN. HSE06's and rev-vdW-DF2's formation energies haven't been checked against measurements. HSE06's value rests on elemental W, and a hybrid is poorly suited to a metal with partly filled d bands.", "r²SCAN": {"program": "VASP, shifted towards our DFT code", "charge": 3, "energy_eV": 7.79}, "HSE06": {"program": "our DFT code", "charge": 3, "energy_eV": 7.87, "by_charge_with_fermi_level_at_valence_band_top_eV": {"+4": -5.62, "+3": -2.91, "+2": 1.8, "+1": 7.28, "0": 12.88, "−1": 19.28, "−2": 26.02, "−3": 33.2}}, "rev-vdW-DF2": {"program": "VASP, shifted towards our DFT code", "charge": 3, "energy_eV": 8.3}}, "explaining_quantities": {"about": "These are for the first supercell, and the charges that came out stable, except those whose energy is only an estimate. Each functional relaxes from the last one's structure, and stops once it's predicted to gain under 8 meV more (16 in r²SCAN, after its first step), so distances may be a few hundredths of an Å off its own minimum, or still the last one's. One k-point can split bonds that should be equal, by as much as 6% for a soft centre in a narrow gap, and so a splitting of that size doesn't show a real distortion. A guest's move off its site may be false too. Orbitals are Kohn–Sham ones at the supercell's one k-point, which misses the band edges, and count from that functional's own valence-band top with no correction for the cell's charge, so they aren't transition levels. The nearest atoms needn't all be bonded.", "host_band_edges_on_r²SCAN's_structure_with_the_mean_potentials_aligned": {"r²SCAN": {"valence_band_top_eV": 0.0, "conduction_band_bottom_eV": 6.2}, "HSE06": {"valence_band_top_eV": -0.86, "conduction_band_bottom_eV": 6.32}}, "host_static_permittivity_in_r²SCAN_principal_values": [8.0, 8.0, 8.0], "r²SCAN": {"moments_and_shares": "within VASP's atomic spheres", "by_charge": {"+6": {"nearest_atoms_Å": {"O": [1.84, 1.87, 1.91, 1.92, 1.99, 2.02]}, "largest_move_of_a_host_atom_Å": 2.87, "the_cell's_moment_μB": 0, "highest_filled_orbital": {"eV": -0.24, "percent_on_the_guest": 0}, "lowest_empty_orbital": {"eV": 2.45, "percent_on_the_guest": 75}}, "+5": {"nearest_atoms_Å": {"O": [1.84, 1.95, 1.99, 2.01, 2.02, 2.06]}, "largest_move_of_a_host_atom_Å": 2.83, "the_cell's_moment_μB": 1, "moment_on_the_guest_μB": 0.85, "highest_filled_orbital": {"eV": 2.08, "percent_on_the_guest": 75}, "lowest_empty_orbital": {"eV": 2.98, "percent_on_the_guest": 77}}, "+4": {"nearest_atoms_Å": {"O": [1.95, 1.96, 2.07, 2.09, 2.09, 2.09]}, "largest_move_of_a_host_atom_Å": 1.36, "the_cell's_moment_μB": 2, "moment_on_the_guest_μB": 1.64, "highest_filled_orbital": {"eV": 2.47, "percent_on_the_guest": 76}, "lowest_empty_orbital": {"eV": 3.39, "percent_on_the_guest": 78}}, "+3": {"nearest_atoms_Å": {"O": [2.06, 2.06, 2.1, 2.1, 2.16, 2.16]}, "largest_move_of_a_host_atom_Å": 1.34, "the_cell's_moment_μB": 3, "moment_on_the_guest_μB": 2.48, "highest_filled_orbital": {"eV": 3.1, "percent_on_the_guest": 81}, "lowest_empty_orbital": {"eV": 5.25, "percent_on_the_guest": 83}}, "+2": {"nearest_atoms_Å": {"O": [2.12, 2.12, 2.16, 2.17, 2.19, 2.19], "Mg": [2.53, 2.53]}, "largest_move_of_a_host_atom_Å": 1.19, "the_cell's_moment_μB": 2, "moment_on_the_guest_μB": 1.69, "highest_filled_orbital": {"eV": 4.78, "percent_on_the_guest": 81}, "lowest_empty_orbital": {"eV": 5.99, "percent_on_the_guest": 86}}, "+1": {"nearest_atoms_Å": {"O": [1.85, 2.1, 2.28, 2.3]}, "largest_move_of_a_host_atom_Å": 1.29, "the_cell's_moment_μB": 1, "moment_on_the_guest_μB": 0.83, "highest_filled_orbital": {"eV": 3.8, "percent_on_the_guest": 76}, "lowest_empty_orbital": {"eV": 5.3, "percent_on_the_guest": 85}}, "0": {"nearest_atoms_Å": {"O": [1.83, 2.16, 2.32], "Al": [2.31]}, "largest_move_of_a_host_atom_Å": 1.19, "the_cell's_moment_μB": 0, "highest_filled_orbital": {"eV": 4.62, "percent_on_the_guest": 82}, "lowest_empty_orbital": {"eV": 6.22, "percent_on_the_guest": 70}}, "-1": {"nearest_atoms_Å": {"O": [1.9, 2.26, 2.27, 2.27], "Al": [2.27]}, "largest_move_of_a_host_atom_Å": 1.07, "the_cell's_moment_μB": 1, "moment_on_the_guest_μB": 0.67, "highest_filled_orbital": {"eV": 4.68, "percent_on_the_guest": 71}, "lowest_empty_orbital": {"eV": 6.07, "percent_on_the_guest": 70}}, "-2": {"nearest_atoms_Å": {"O": [2.0, 2.29, 2.29, 2.33], "Al": [2.25]}, "largest_move_of_a_host_atom_Å": 1.15, "the_cell's_moment_μB": 0, "highest_filled_orbital": {"eV": 4.89, "percent_on_the_guest": 75}, "lowest_empty_orbital": {"eV": 6.4, "percent_on_the_guest": 69}}}}, "HSE06": {"moments_and_shares": "Hirshfeld's and Voronoi's, in our DFT code", "by_charge": {"+6": {"nearest_atoms_Å": {"O": [1.83, 1.86, 1.9, 1.9, 1.98, 2.0]}, "largest_move_of_a_host_atom_Å": 2.88, "the_cell's_moment_μB": 0, "highest_filled_orbital": {"eV": -0.26, "percent_on_the_guest": 0}, "lowest_empty_orbital": {"eV": 3.83, "percent_on_the_guest": 58}}, "+5": {"nearest_atoms_Å": {"O": [1.84, 1.93, 1.98, 2.0, 2.0, 2.05]}, "largest_move_of_a_host_atom_Å": 2.83, "the_cell's_moment_μB": 1, "moment_on_the_guest_μB": 0.75, "highest_filled_orbital": {"eV": 2.22, "percent_on_the_guest": 59}, "lowest_empty_orbital": {"eV": 4.43, "percent_on_the_guest": 60}}, "+4": {"nearest_atoms_Å": {"O": [1.95, 1.95, 2.06, 2.07, 2.07, 2.07]}, "largest_move_of_a_host_atom_Å": 1.34, "the_cell's_moment_μB": 2, "moment_on_the_guest_μB": 1.45, "highest_filled_orbital": {"eV": 2.66, "percent_on_the_guest": 59}, "lowest_empty_orbital": {"eV": 4.86, "percent_on_the_guest": 61}}, "+3": {"nearest_atoms_Å": {"O": [2.05, 2.05, 2.09, 2.09, 2.14, 2.14]}, "largest_move_of_a_host_atom_Å": 1.34, "the_cell's_moment_μB": 3, "moment_on_the_guest_μB": 2.21, "highest_filled_orbital": {"eV": 3.35, "percent_on_the_guest": 64}, "lowest_empty_orbital": {"eV": 6.7, "percent_on_the_guest": 60}}, "+2": {"nearest_atoms_Å": {"O": [2.1, 2.1, 2.15, 2.15, 2.18, 2.18], "Mg": [2.54, 2.54]}, "largest_move_of_a_host_atom_Å": 1.2, "the_cell's_moment_μB": 2, "moment_on_the_guest_μB": 1.49, "highest_filled_orbital": {"eV": 5.14, "percent_on_the_guest": 60}, "lowest_empty_orbital": {"eV": 7.44, "percent_on_the_guest": 60}}, "+1": {"nearest_atoms_Å": {"O": [1.82, 2.09, 2.25, 2.28]}, "largest_move_of_a_host_atom_Å": 1.29, "the_cell's_moment_μB": 1, "moment_on_the_guest_μB": 0.76, "highest_filled_orbital": {"eV": 4.2, "percent_on_the_guest": 56}, "lowest_empty_orbital": {"eV": 6.59, "percent_on_the_guest": 62}}, "0": {"nearest_atoms_Å": {"O": [1.82, 2.16, 2.31, 2.32]}, "largest_move_of_a_host_atom_Å": 1.19, "the_cell's_moment_μB": 0, "highest_filled_orbital": {"eV": 4.93, "percent_on_the_guest": 62}, "lowest_empty_orbital": {"eV": 7.52, "percent_on_the_guest": 39}}, "-1": {"nearest_atoms_Å": {"O": [1.89, 2.26, 2.27, 2.27], "Al": [2.28]}, "largest_move_of_a_host_atom_Å": 1.07, "the_cell's_moment_μB": 1, "moment_on_the_guest_μB": 0.61, "highest_filled_orbital": {"eV": 5.0, "percent_on_the_guest": 50}, "lowest_empty_orbital": {"eV": 7.23, "percent_on_the_guest": 43}}, "-2": {"nearest_atoms_Å": {"O": [2.0, 2.28, 2.29, 2.32], "Al": [2.26]}, "largest_move_of_a_host_atom_Å": 1.14, "the_cell's_moment_μB": 0, "highest_filled_orbital": {"eV": 5.16, "percent_on_the_guest": 52}, "lowest_empty_orbital": {"eV": 7.56, "percent_on_the_guest": 43}}, "-3": {"nearest_atoms_Å": {"O": [2.09, 2.12, 2.26, 2.46], "Al": [2.28, 2.53, 2.58], "Mg": [2.42]}, "largest_move_of_a_host_atom_Å": 2.26, "the_cell's_moment_μB": 1, "moment_on_the_guest_μB": 0.65, "highest_filled_orbital": {"eV": 5.01, "percent_on_the_guest": 51}, "lowest_empty_orbital": {"eV": 7.38, "percent_on_the_guest": 46}}}}, "DD-RSH-CAM": {"moments_and_shares": "Hirshfeld's and Voronoi's, in our DFT code", "by_charge": {"+6": {"nearest_atoms_Å": {"O": [1.81, 1.84, 1.89, 1.89, 1.96, 1.99]}, "largest_move_of_a_host_atom_Å": 2.89, "the_cell's_moment_μB": 0, "highest_filled_orbital": {"eV": -0.27, "percent_on_the_guest": 0}, "lowest_empty_orbital": {"eV": 6.16, "percent_on_the_guest": 59}}, "+5": {"nearest_atoms_Å": {"O": [1.82, 1.93, 1.97, 1.98, 1.99, 2.03]}, "largest_move_of_a_host_atom_Å": 2.84, "the_cell's_moment_μB": 1, "moment_on_the_guest_μB": 0.77, "highest_filled_orbital": {"eV": 2.22, "percent_on_the_guest": 59}, "lowest_empty_orbital": {"eV": 6.8, "percent_on_the_guest": 60}}, "+4": {"nearest_atoms_Å": {"O": [1.94, 1.95, 2.06, 2.06, 2.06, 2.06]}, "largest_move_of_a_host_atom_Å": 1.33, "the_cell's_moment_μB": 2, "moment_on_the_guest_μB": 1.49, "highest_filled_orbital": {"eV": 2.74, "percent_on_the_guest": 60}, "lowest_empty_orbital": {"eV": 7.2, "percent_on_the_guest": 62}}, "+3": {"nearest_atoms_Å": {"O": [2.05, 2.05, 2.08, 2.09, 2.13, 2.13]}, "largest_move_of_a_host_atom_Å": 1.34, "the_cell's_moment_μB": 3, "moment_on_the_guest_μB": 2.27, "highest_filled_orbital": {"eV": 3.43, "percent_on_the_guest": 64}, "lowest_empty_orbital": {"eV": 9.24, "percent_on_the_guest": 58}}, "+2": {"nearest_atoms_Å": {"O": [2.1, 2.1, 2.15, 2.16, 2.19, 2.19], "Mg": [2.54, 2.54]}, "largest_move_of_a_host_atom_Å": 1.18, "the_cell's_moment_μB": 2, "moment_on_the_guest_μB": 1.53, "highest_filled_orbital": {"eV": 5.59, "percent_on_the_guest": 61}, "lowest_empty_orbital": {"eV": 10.0, "percent_on_the_guest": 1}}, "0": {"nearest_atoms_Å": {"O": [1.83, 2.18, 2.31, 2.31]}, "largest_move_of_a_host_atom_Å": 1.17, "the_cell's_moment_μB": 0, "highest_filled_orbital": {"eV": 5.53, "percent_on_the_guest": 65}, "lowest_empty_orbital": {"eV": 9.86, "percent_on_the_guest": 23}}, "-1": {"nearest_atoms_Å": {"O": [1.9, 2.25, 2.26, 2.29], "Al": [2.27]}, "largest_move_of_a_host_atom_Å": 1.04, "the_cell's_moment_μB": 1, "moment_on_the_guest_μB": 0.67, "highest_filled_orbital": {"eV": 5.45, "percent_on_the_guest": 54}, "lowest_empty_orbital": {"eV": 9.59, "percent_on_the_guest": 41}}, "-2": {"nearest_atoms_Å": {"O": [2.01, 2.28, 2.29, 2.33], "Al": [2.27]}, "largest_move_of_a_host_atom_Å": 1.14, "the_cell's_moment_μB": 0, "highest_filled_orbital": {"eV": 5.75, "percent_on_the_guest": 54}, "lowest_empty_orbital": {"eV": 9.78, "percent_on_the_guest": 39}}, "-3": {"nearest_atoms_Å": {"O": [2.09, 2.12, 2.26, 2.48], "Al": [2.26, 2.52, 2.6], "Mg": [2.45]}, "largest_move_of_a_host_atom_Å": 2.25, "the_cell's_moment_μB": 1, "moment_on_the_guest_μB": 0.7, "highest_filled_orbital": {"eV": 5.42, "percent_on_the_guest": 51}, "lowest_empty_orbital": {"eV": 9.74, "percent_on_the_guest": 42}}, "-4": {"nearest_atoms_Å": {"O": [2.09, 2.13, 2.2], "Al": [2.31, 2.6, 2.6], "Mg": [2.47]}, "largest_move_of_a_host_atom_Å": 2.28, "the_cell's_moment_μB": 2, "moment_on_the_guest_μB": 0.83, "highest_filled_orbital": {"eV": 5.85, "percent_on_the_guest": 11}, "lowest_empty_orbital": {"eV": 9.59, "percent_on_the_guest": 21}}}}}, "structure": {"host": {"relaxed_in": "r²SCAN", "relaxed_by": "our DFT code", "origin_choice": 2, "cell": {"a": 8.085}, "sites": [["Mg", "8a", 0.125, 0.125, 0.125], ["Al", "16d", 0.5, 0.5, 0.5], ["O", "32e", 0.2636, 0.2636, 0.2636]], "starting_structure": "a measured one from the Crystallography Open Database"}, "defect_in_r²SCAN": {"supercell_vectors_Å": [[-8.085, -4.042, 4.042], [-4.042, 4.042, 8.085], [-4.042, 8.085, -4.042]], "the_16_nearest_atoms_from_the_guest_by_charge_Å": {"+6": [["O", 1.83, 0.2, -0.04], ["O", -0.24, -1.85, 0.05], ["O", -0.2, -0.04, 1.9], ["O", -0.01, 0.16, -1.91], ["O", -0.11, 1.99, -0.06], ["O", -2.0, 0.21, 0.09], ["Al", 1.99, 0.12, -2.19], ["Al", -0.15, -2.06, 2.15], ["Al", 2.0, 2.23, 0.01], ["Al", -1.96, 2.27, 0.13], ["Al", -0.12, 2.22, -2.03], ["Al", -2.2, 0.05, 2.08], ["Al", -2.23, -2.06, 0.0], ["O", 1.74, 1.96, -1.87], ["O", -1.99, -1.8, 1.85], ["Mg", 2.98, -1.02, 1.12]], "+5": [["O", 1.83, 0.22, -0.06], ["O", -0.28, -1.92, 0.13], ["O", -0.24, -0.11, 1.98], ["O", 0.01, 0.22, -2.0], ["O", -2.0, 0.24, 0.09], ["O", -0.08, 2.06, -0.12], ["Al", 1.95, 0.13, -2.2], ["Al", -0.17, -2.04, 2.11], ["Al", -1.91, 2.27, 0.11], ["Al", 1.96, 2.24, -0.01], ["Al", -0.11, 2.19, -2.05], ["Al", -2.18, 0.04, 2.08], ["Al", -2.21, -2.08, 0.01], ["O", 1.76, 1.99, -1.9], ["Mg", 2.95, -1.01, 1.1], ["O", -2.05, -1.82, 1.87]], "+4": [["O", -0.02, 1.94, -0.16], ["O", -1.96, -0.01, 0.16], ["O", 0.01, -0.21, 2.06], ["O", 0.2, -2.07, 0.11], ["O", 2.08, -0.17, -0.12], ["O", 0.19, 0.01, -2.08], ["Mg", 1.94, 0.31, 1.82], ["Mg", -0.26, -1.95, -1.85], ["Al", -2.05, 2.03, 0.01], ["Al", -2.01, -0.13, 2.09], ["Al", 0.08, 2.02, -2.13], ["Al", 0.08, -2.18, 2.1], ["Al", 2.19, -0.06, -2.12], ["Al", 2.2, -2.16, 0.0], ["O", -1.81, 2.06, -1.89], ["O", -2.07, 1.78, 1.92]], "+3": [["O", 0.09, -0.15, -2.05], ["O", 2.05, 0.15, -0.09], ["O", 0.05, 2.09, 0.2], ["O", -0.2, -2.1, -0.04], ["O", -2.15, -0.11, 0.2], ["O", -0.19, 0.11, 2.15], ["Mg", -1.91, 1.83, -0.27], ["Mg", 0.26, -1.84, 1.92], ["Al", 2.04, 0.0, -2.04], ["Al", 2.05, 2.08, 0.06], ["Al", -0.06, -2.08, -2.04], ["Al", -2.16, -2.08, 0.03], ["Al", -0.03, 2.08, 2.16], ["Al", -2.15, 0.0, 2.16], ["O", 2.1, 1.91, -1.85], ["O", 1.85, -1.92, -2.1]], "+2": [["O", 0.14, -0.18, -2.11], ["O", 2.11, 0.18, -0.14], ["O", -0.21, -2.15, -0.12], ["O", 0.12, 2.15, 0.21], ["O", -0.18, 0.14, 2.18], ["O", -2.18, -0.14, 0.18], ["Mg", 0.37, -1.76, 1.77], ["Mg", -1.77, 1.77, -0.38], ["Al", 2.05, 0.0, -2.05], ["Al", -0.03, -2.07, -2.06], ["Al", 2.06, 2.07, 0.03], ["Al", -2.13, -2.08, -0.01], ["Al", 0.01, 2.08, 2.13], ["Al", -2.13, 0.0, 2.13], ["O", -2.09, -1.91, 1.95], ["O", -1.95, 1.91, 2.09]], "+1": [["O", 1.03, 1.06, -1.1], ["O", 0.21, -1.47, 1.49], ["O", -1.77, -1.36, -0.42], ["O", -1.79, 0.43, 1.38], ["Al", -1.91, 1.03, -0.94], ["Mg", 2.2, -1.02, 1.01], ["Al", -1.87, -1.45, 1.46], ["Mg", -0.53, -2.21, -1.69], ["Mg", -0.56, 1.7, 2.23], ["Al", 0.52, 2.83, -0.71], ["O", 2.54, -1.41, -0.87], ["Al", 0.49, 0.79, -2.89], ["O", 2.54, 0.86, 1.44], ["O", 0.54, -1.14, -2.95], ["O", 0.57, 2.93, 1.22], ["O", -1.47, 0.95, -2.71]], "0": [["O", 1.2, 0.97, -0.99], ["O", 0.27, -1.51, 1.52], ["Al", -1.84, 1.02, -0.96], ["O", -1.76, -1.48, -0.33], ["O", -1.76, 0.35, 1.48], ["Mg", 2.19, -1.0, 1.01], ["Mg", -0.49, -2.19, -1.62], ["Mg", -0.48, 1.62, 2.23], ["Al", -1.83, -1.49, 1.51], ["Al", 0.54, 2.72, -0.61], ["Al", 0.51, 0.68, -2.77], ["O", 2.62, -1.46, -0.84], ["O", 2.64, 0.83, 1.5], ["O", 0.62, -1.23, -2.93], ["O", 0.65, 2.91, 1.3], ["O", -1.49, 0.96, -2.75]], "-1": [["O", 1.61, 0.7, -0.72], ["O", -1.63, 0.29, 1.55], ["O", -1.62, -1.56, -0.29], ["O", 0.57, -1.55, 1.55], ["Al", -1.72, 1.05, -1.04], ["Mg", 2.28, -0.77, 0.72], ["Al", 0.67, 2.56, -0.53], ["Al", 0.63, 0.54, -2.6], ["Al", -1.68, -1.55, 1.55], ["Mg", -0.33, 1.56, 2.27], ["Mg", -0.34, -2.25, -1.6], ["O", 0.82, 2.85, 1.37], ["O", 0.81, -1.36, -2.89], ["O", -1.44, 0.96, -2.83], ["O", -1.46, 2.84, -0.97], ["O", 2.85, 0.81, 1.58]], "-2": [["O", 0.71, -1.73, 0.72], ["Al", 1.05, 1.7, 1.04], ["O", 0.29, 1.62, -1.6], ["O", -1.6, 1.62, 0.29], ["O", -1.55, -0.8, -1.55], ["Mg", -0.63, -2.38, -0.64], ["Al", 2.46, -0.77, 0.51], ["Al", 0.51, -0.78, 2.45], ["Al", -1.53, 1.64, -1.53], ["Mg", 1.59, 0.31, -2.25], ["Mg", -2.25, 0.31, 1.59], ["O", 2.87, -0.87, -1.38], ["O", -1.38, -0.88, 2.87], ["O", 0.93, -2.82, -1.6], ["O", -1.6, -2.83, 0.92], ["O", 0.46, 3.37, 0.46]]}}}, "notes": {"on all the methods": ["Charges from +6 to −4 were calculated, in a supercell of 84 atoms whose images lie 9.9 Å apart. There, at one mean-value k-point, away from Γ, VASP relaxed 322 defect structures with PBEsol, and then, with r²SCAN, the best at each charge that the defect held. A relaxation stops, often at its first step in the second functional, once it is predicted to gain under 4 meV more in the first or 8 meV in the second (16 after its first step), and that gain is counted. One that runs out of steps may have up to 50 meV left. The size correction (after Kumagai and Oba) uses a static permittivity of 8.0. Of the structures in PBEsol, 228 began from random places, at charges of +6, +5, +4, +3, +2, +1, 0, −1, −2 and −3, and three of these came to no usable end. An earlier best structure at each such charge was also relaxed further in PBEsol, towards a tolerance of 0.2 meV. Where PBEsol left other forms near the best there, the lowest few were relaxed in r²SCAN too. Last, five in PBEsol began from the best structure of a nearby charge. That stage, with its finds carried to nearby charges, lowered the first supercell's own state by 0.06 eV at +4, 0.09 eV at +3, 0.11 eV at +2, 0.45 eV at +1, 0.44 eV at 0, 0.17 eV at −1, 0.07 eV at −2, 0.76 eV at −3 and 0.66 eV at −4. Since the first supercell's size can decide between close structures, one more of them, at a charge of +6, was relaxed in r²SCAN in a larger one too. So were two that came of relaxing a winner's structure at a nearby charge in the first supercell, at charges of +5 and +4. For the charge +6 such a structure lies 0.40 eV (6% of HSE06's gap) below the earlier choice there, and 0.53 eV above it in the first supercell. It takes that one's place in both cells. For the charge +5 such a structure lies 0.32 eV (4% of HSE06's gap) below the earlier choice there, and 0.31 eV above it in the first supercell. It began from a structure that had won at +6, and takes the earlier one's place in both cells. A structure that was replaced didn't go on to the hybrids, in which it could be the lower.", "Only its likeliest places and some random ones were calculated, so a lower one may have been missed.", "A guest that takes a host atom's site, and leaves that atom between the others, can count as this defect too, but the search often misses such forms. The values aren't compared with those of the two as separate defects, which may cost less.", "At a charge of +6 and +5 it has in effect taken one Al's site in the first supercell, so the atom without a site is the host's.", "Only the nearest neighbours are listed, so longer bonds may be left out.", "Every value leaves out spin–orbit coupling, which in r²SCAN hardly changes the host's gap. It is strong in the 5d shell of W, so any level or spin that involves that shell is less sure.", "The host was relaxed with its symmetry kept. On a coarser k-mesh that both codes took, VASP's gap with the supercell's PAW files differs from our DFT code's in HSE06 by −0.018 eV (−0.3%), and in DD-RSH-CAM by −0.079 eV (−0.9%). The conduction-band bottom is set by our DFT code's gap, so depths below it from VASP's cells would change by as much against VASP's own.", "DD-RSH-CAM's share of exact exchange comes from the electronic permittivity in r²SCAN, and wasn't made self-consistent. Fitted to the screening in the random-phase approximation on r²SCAN's bands, its inverse range is 1.50 Å⁻¹.", "The search can still miss a lower structure. In 91 settled defects of a random sample, twelve further random starting structures at each charge that they held lowered the least energy at some Fermi level by over 0.1 eV in 11, in r²SCAN's first supercell. The median of those falls was 0.4 eV (17% of the gap), and the largest 1.9 eV. Counting unstable charges too, 27 of 424 states fell by over 0.1 eV. This record's search had one more round than was tested there, and how often that still misses a structure wasn't measured.", "At a charge of +4, +3, +2, +1, 0, −1 and −2, the search's last stage replaced its earlier state, for a gain of under 0.5 eV. That earlier state could still be the lower in a larger supercell or a hybrid.", "To scale any error here, 0.1 eV is 1.4% of this crystal's gap in HSE06. The tests and other runs of ours that the methods' notes cite mostly used earlier builds of the programs."], "on r²SCAN": ["Aligned by the mean electrostatic potential, HSE06's valence-band top lies 0.86 eV below r²SCAN's, and its conduction-band bottom 0.11 eV above r²SCAN's, whose gap is 6.20 eV with the supercell's settings. Unless it is said below, a deep level stays put while those edges move, so its depth changes by that edge's shift.", "With r²SCAN, VASP also relaxed the states that are stable or nearly so in a larger supercell, of 182 atoms whose images lie 12.8 Å apart, and corrected them likewise. That changed their energies by −0.62 eV at +6, −0.34 eV at +5, +0.05 eV at +4, +0.19 eV at +3, +0.16 eV at +2, +0.04 eV at +1, +0.11 eV at 0, −0.02 eV at −1, −0.01 eV at −2, +0.12 eV at −3 and −0.36 eV at −4. The results include those changes, while the structures and the relaxation that follows a capture are the first cell's. Any other charge takes the change of the nearest one that was repeated, or of that one's earlier structure where the larger cell chose another. Counting from the valence-band top, and with the structures that the larger cell chose, the first cell alone gave (+6/+5) at 0.63 eV; (+5/+4) at 1.51 eV; (+4/+3) at 2.53 eV; (+3/+2) at 4.81 eV; (+2/+1) at 5.49 eV; (+1/0) at 5.65 eV; (0/−1) at 6.56 eV; (−1/−2) at 6.85 eV; (−2/−3) at 7.06 eV. A still larger cell might move (+6/+5), (+5/+4), (+4/+3), (+2/+1), (0/−1) and the formation energy by up to as much again, either way.", "At a charge of +4, with two unpaired electrons and 87% of the atoms' spin on one W, it has 6 O at 1.95 to 2.09 Å, and 2 Mg atoms have moved 1.3 to 1.4 Å away from it. At a charge of +3, with three unpaired electrons and 89% of the atoms' spin on one W, it has 6 O at 2.06 to 2.16 Å, and 2 Mg atoms have moved 1.3 Å away from it. At a charge of +5, with one unpaired electron and 84% of the atoms' spin on one W, it has 6 O at 1.84 to 2.06 Å, and one Al atom has moved 2.8 Å away from it. At a charge of +2, with two unpaired electrons and 91% of the atoms' spin on one W, it has 6 O at 2.12 to 2.19 Å and 2 Mg at 2.53 Å, and 2 Mg atoms have moved 1.2 Å away from it. At a charge of +6, it has 6 O at 1.84 to 2.02 Å, and one Al atom has moved 2.9 Å away from it.", "At a charge of +4 the defect can capture an electron from the conduction-band bottom, which frees 4.52 eV. The atoms then move, by 1.2 amu^½ Å in mass-weighted distance, and give 1.20 eV to phonons, so the emission peaks at 3.32 eV. Of that relaxation, 0.37 eV is the correction for the cell's size, mostly for the ions' polarisation beyond it. The motion and its forces are only those within the cell. By the forces that set off that motion, the phonons' mean energy is 91 meV, and so the Huang–Rhys factor is 13. That makes the band 0.78 eV wide at half its height in the cold, and 0.80 eV at 300 K. The two states' parabolas cross 2.3 eV up, which is the classical barrier to capture without light. Any error in HSE06's gap passes into these energies. The two charges' structures weren't found in matching places and orientations, and copies that are alike in the crystal can differ in energy in this supercell at its one k-point. So the final state was relaxed again from its copy nearest the initial structure, and ended 0.12 eV higher. The forces lead towards that copy, so the relaxation and distance above are to it. Stiff modes rule the phonons' mean energy, so the Huang–Rhys factor is a lower bound. This isn't the light of a transition within W's own d or f shells, which wasn't calculated. In our tests of an earlier version of this method in GaN, emission peaks were 0.15 to 0.9 eV too low, or 4 to 26% of its gap.", "Where W has a partly filled d or f shell, its levels are less sure, since r²SCAN misplaces such a shell. At a charge of +6 the correction for the cell's size is 9.5 eV. It takes the charge as a point, and hasn't been tested here at so high a charge, so what rests on that state is less sure than usual.", "With the Fermi level less than 1.51 eV above the valence-band top its energy is below zero, so it would form until it had pushed the Fermi level back.", "The size correction reaches 9.5 eV in the first supercell, so the energy at a charge of +6, +5, +4, +3 and −4 is less sure. Its structure at a charge of +1, 0, −1 and −2 isn't described here, and may differ by bonds that are broken or made. HSE06 often makes so wide a gap too narrow, by a few tenths of an eV or, in the widest, by over 2 eV, so levels may lie further from one edge or both than is given, and one just inside the true gap may be missed. The edges' error also passes into the formation energies of charged states, and of those with a shallow or localised carrier.", "The chemical potentials rest on energies at 0 K in r²SCAN, by our DFT code, of the elements, the host and any competing phases, each relaxed within its symmetry and searched for lower magnetic states in small cells. Those phases were picked from lists of known and predicted crystals by earlier calculations and learned potentials' estimates, so one may have been missed. Unmeasured cells that seem to be only the host with a little of the guest weren't counted."], "on HSE06": ["Our DFT code then relaxed the perfect cell and 13 of the defect's structures in HSE06, on the same lattice. The perfect cell's atoms hardly moved. The valence-band top and the gap of 7.18 eV are HSE06's by our DFT code for the crystal's own cell, whose atoms were relaxed likewise, but on a k-mesh and with its symmetry kept. That hardly changed the gap.", "At each structure's end our DFT code searched for a lower electronic state, with the net spin free. The atoms were held in that search, so it can miss a state that is lower only once they have moved. For the states that count it found none more than 0.03 eV lower.", "With r²SCAN, VASP also relaxed the states that are stable or nearly so in a larger supercell, of 182 atoms whose images lie 12.8 Å apart, and corrected them likewise. That changed their energies by −0.62 eV at +6, −0.34 eV at +5, +0.05 eV at +4, +0.19 eV at +3, +0.16 eV at +2, +0.04 eV at +1, +0.11 eV at 0, −0.02 eV at −1, −0.01 eV at −2, +0.12 eV at −3 and −0.36 eV at −4. HSE06 wasn't run in that cell, and its energies at those charges are given the same changes. A still larger cell might move a level by up to as much again, either way. Any other charge takes the change of the nearest one that was repeated, or of that one's earlier structure where the larger cell chose another.", "As the Fermi level rises through the gap, the defect's charge goes from +6 to +5, then +4, then +3, then +2, then +1, then 0, then −1, then −2, then −3. (+6/+5) lies 0.88 eV above the valence-band top and 6.30 eV below the conduction-band bottom. (+5/+4) lies 1.87 eV above the valence-band top and 5.31 eV below the conduction-band bottom. (+4/+3) lies 2.71 eV above the valence-band top and 4.47 eV below the conduction-band bottom. (+3/+2) lies 4.71 eV above the valence-band top and 2.47 eV below the conduction-band bottom. (+2/+1) lies 5.48 eV above the valence-band top and 1.71 eV below the conduction-band bottom. (+1/0) lies 5.60 eV above the valence-band top and 1.58 eV below the conduction-band bottom. (0/−1) lies 6.40 eV above the valence-band top and 0.78 eV below the conduction-band bottom. (−1/−2) lies 6.74 eV above the valence-band top and 0.44 eV below the conduction-band bottom. (−2/−3) lies 7.17 eV above the valence-band top and 0.01 eV below the conduction-band bottom.", "Counting from the valence-band top, the study from r²SCAN's energies, in the same gap, has (+6/+5) at 0.92 eV; (+5/+4) at 1.90 eV; (+4/+3) at 2.66 eV; (+3/+2) at 4.78 eV; (+2/+1) at 5.37 eV; (+1/0) at 5.72 eV; (0/−1) at 6.43 eV; (−1/−2) at 6.86 eV.", "At a charge of +4, with two unpaired electrons and 73% of the atoms' spin on one W, it has 6 O at 1.95 to 2.07 Å, and 2 Mg atoms have moved 1.3 Å away from it. At a charge of +5, with one unpaired electron and 74% of the atoms' spin on one W, it has 6 O at 1.84 to 2.05 Å, and one Al atom has moved 2.8 Å away from it. At a charge of +3, with three unpaired electrons and 74% of the atoms' spin on one W, it has 6 O at 2.05 to 2.14 Å, and 2 Mg atoms have moved 1.3 Å away from it. At a charge of +6, it has 6 O at 1.83 to 2.00 Å, and one Al atom has moved 2.9 Å away from it. At a charge of +2, with two unpaired electrons and 74% of the atoms' spin on one W, it has 6 O at 2.10 to 2.18 Å and 2 Mg at 2.54 Å, and 2 Mg atoms have moved 1.2 Å away from it.", "The defect's own relaxation in HSE06 gained 0.02 eV at +6, 0.03 eV at +5, 0.03 eV at +4, 0.02 eV at +3, 0.03 eV at +2, 0.03 eV at +1, 0.02 eV at 0, 0.02 eV at −1, 0.01 eV at −2, 0.02 eV at −3 and 0.01 eV at −4.", "At a charge of +4 the defect can capture an electron from the conduction-band bottom, which frees 4.47 eV. The atoms then move, by 1.2 amu^½ Å in mass-weighted distance, and give 1.13 eV to phonons, so the emission peaks at 3.34 eV. Of that relaxation, 0.30 eV is the correction for the cell's size, mostly for the ions' polarisation beyond it. The motion and its forces are only those within the cell. By the forces that set off that motion, the phonons' mean energy is 92 meV, and so the Huang–Rhys factor is 12. That makes the band 0.76 eV wide at half its height in the cold, and 0.78 eV at 300 K. The two states' parabolas cross 2.5 eV up, which is the classical barrier to capture without light. Any error in HSE06's gap passes into these energies. The two charges' structures weren't found in matching places and orientations, and copies that are alike in the crystal can differ in energy in this supercell at its one k-point. So the final state was relaxed again from its copy nearest the initial structure, and ended 0.13 eV higher. The forces lead towards that copy, so the relaxation and distance above are to it. Stiff modes rule the phonons' mean energy, so the Huang–Rhys factor is a lower bound. This isn't the light of a transition within W's own d or f shells, which wasn't calculated. This hybrid's light, as it's calculated here, wasn't checked against measurement.", "Where W has a partly filled d or f shell, its levels are less sure, since its starting structures and spins come from semilocal functionals, and a hybrid too can misplace such a shell. That near the conduction-band bottom, and at so high a charge, (−2/−3) may not lie in the gap at all, given the error of the correction for the cell's size. At a charge of +6 the correction for the cell's size is 8.1 eV. It takes the charge as a point, and hasn't been tested here at so high a charge, so what rests on that state is less sure than usual.", "The charge +1 is stable by only 0.06 eV, which is within this method's error, so it may not be stable at all. HSE06 often makes so wide a gap too narrow, by a few tenths of an eV or, in the widest, by over 2 eV, so levels may lie further from one edge or both than is given, and one just inside the true gap may be missed."], "on DD-RSH-CAM": ["In DD-RSH-CAM the two codes differ on the level (+6/+5) by 0.31 eV, or 3% of the gap.", "In DD-RSH-CAM the two codes differ on the level (+5/+4) by 0.21 eV, or 2% of the gap.", "In DD-RSH-CAM the two codes differ on the level (+4/+3) by 0.25 eV, or 3% of the gap.", "Our DFT code then relaxed the perfect cell and 13 of the defect's structures in DD-RSH-CAM, on the same lattice. The perfect cell's atoms moved by up to 0.01 Å, which gained 0.05 eV, and the defect's structures were given the same moves beforehand. The valence-band top and the gap of 9.24 eV are DD-RSH-CAM's by our DFT code for the crystal's own cell, whose atoms were relaxed likewise, but on a k-mesh and with its symmetry kept. That narrowed the gap by 0.02 eV. DD-RSH-CAM's share of exact exchange falls from 100% at short range to 34% at long range, which is the inverse of the crystal's electronic permittivity, and is half way between at 0.3 Å.", "At each structure's end our DFT code searched for a lower electronic state, with the net spin free. The atoms were held in that search, so it can miss a state that is lower only once they have moved. For the states that count it found none more than 0.03 eV lower.", "With r²SCAN, VASP also relaxed the states that are stable or nearly so in a larger supercell, of 182 atoms whose images lie 12.8 Å apart, and corrected them likewise. That changed their energies by −0.62 eV at +6, −0.34 eV at +5, +0.05 eV at +4, +0.19 eV at +3, +0.16 eV at +2, +0.04 eV at +1, +0.11 eV at 0, −0.02 eV at −1, −0.01 eV at −2, +0.12 eV at −3 and −0.36 eV at −4. DD-RSH-CAM wasn't run in that cell, and its energies at those charges are given the same changes. A still larger cell might move a level by up to as much again, either way. Any other charge takes the change of the nearest one that was repeated, or of that one's earlier structure where the larger cell chose another.", "As the Fermi level rises through the gap, the defect's charge goes from +6 to +5, then +4, then +3, then +2, then 0, then −1, then −2, then −3, then −4. (+6/+5) lies 2.07 eV above the valence-band top and 7.16 eV below the conduction-band bottom. (+5/+4) lies 3.08 eV above the valence-band top and 6.16 eV below the conduction-band bottom. (+4/+3) lies 3.82 eV above the valence-band top and 5.41 eV below the conduction-band bottom. (+3/+2) lies 6.30 eV above the valence-band top and 2.94 eV below the conduction-band bottom. (+2/0) lies 7.19 eV above the valence-band top and 2.04 eV below the conduction-band bottom. It takes more than one electron at once, but there the charge +1 lies 0.02 eV higher, so near that a negative U isn't shown. (0/−1) lies 7.90 eV above the valence-band top and 1.34 eV below the conduction-band bottom. (−1/−2) lies 8.09 eV above the valence-band top and 1.14 eV below the conduction-band bottom. (−2/−3) lies 8.57 eV above the valence-band top and 0.66 eV below the conduction-band bottom. (−3/−4) lies 9.10 eV above the valence-band top and 0.13 eV below the conduction-band bottom.", "Counting from the valence-band top, the study from r²SCAN's energies, in HSE06's gap of 7.2 eV, has (+6/+5) at 0.92 eV; (+5/+4) at 1.90 eV; (+4/+3) at 2.66 eV; (+3/+2) at 4.78 eV; (+2/+1) at 5.37 eV; (+1/0) at 5.72 eV; (0/−1) at 6.43 eV; (−1/−2) at 6.86 eV. That puts (+6/+5) 6.26 eV, (+5/+4) 5.28 eV, (+4/+3) 4.52 eV, (+3/+2) 2.40 eV, (+2/+1) 1.81 eV, (+1/0) 1.46 eV, (0/−1) 0.75 eV and (−1/−2) 0.32 eV below HSE06's conduction-band bottom.", "At a charge of +4, with two unpaired electrons and 75% of the atoms' spin on one W, it has 6 O at 1.94 to 2.06 Å, and 2 Mg atoms have moved 1.3 Å away from it. At a charge of +5, with one unpaired electron and 75% of the atoms' spin on one W, it has 6 O at 1.82 to 2.03 Å, and one Al atom has moved 2.8 Å away from it. At a charge of +3, with three unpaired electrons and 76% of the atoms' spin on one W, it has 6 O at 2.05 to 2.13 Å, and 2 Mg atoms have moved 1.3 Å away from it. At a charge of +6, it has 6 O at 1.81 to 1.99 Å, and one Al atom has moved 2.9 Å away from it. At a charge of +2, with two unpaired electrons and 77% of the atoms' spin on one W, it has 6 O at 2.10 to 2.19 Å and 2 Mg at 2.54 Å, and 2 Mg atoms have moved 1.2 Å away from it.", "The defect's own relaxation in DD-RSH-CAM gained 0.11 eV at +6, 0.09 eV at +5, 0.09 eV at +4, 0.07 eV at +3, 0.05 eV at +2, 0.10 eV at +1, 0.08 eV at 0, 0.08 eV at −1, 0.06 eV at −2, 0.12 eV at −3 and 0.07 eV at −4.", "At a charge of +4 the defect can capture an electron from the conduction-band bottom, which frees 5.41 eV. The atoms then move, by 1.3 amu^½ Å in mass-weighted distance, and give 1.28 eV to phonons, so the emission peaks at 4.13 eV. Of that relaxation, 0.36 eV is the correction for the cell's size, mostly for the ions' polarisation beyond it. The motion and its forces are only those within the cell. By the forces that set off that motion, the phonons' mean energy is 94 meV, and so the Huang–Rhys factor is 14. That makes the band 0.81 eV wide at half its height in the cold, and 0.84 eV at 300 K. The two states' parabolas cross 3.3 eV up, which is the classical barrier to capture without light. Any error in DD-RSH-CAM's gap passes into these energies. The two charges' structures weren't found in matching places and orientations, and copies that are alike in the crystal can differ in energy in this supercell at its one k-point. So the final state was relaxed again from its copy nearest the initial structure, and ended 0.15 eV higher. The forces lead towards that copy, so the relaxation and distance above are to it. Stiff modes rule the phonons' mean energy, so the Huang–Rhys factor is a lower bound. This isn't the light of a transition within W's own d or f shells, which wasn't calculated. This hybrid's light, as it's calculated here, wasn't checked against measurement.", "Where W has a partly filled d or f shell, its levels are less sure, since its starting structures and spins come from semilocal functionals, and a hybrid too can misplace such a shell. That near the conduction-band bottom, and at so high a charge, (−3/−4) may not lie in the gap at all, given the error of the correction for the cell's size. At a charge of +6 the correction for the cell's size is 8.2 eV. It takes the charge as a point, and hasn't been tested here at so high a charge, so what rests on that state is less sure than usual.", "The charge −1 is stable by only 0.09 eV, which is within this method's error, so it may not be stable at all. In our tests on oxides of Zn, Cd or main-group metals, DD-RSH-CAM's gap was usually wider than the measured one, in nine of them by 0.7 eV on average. So this gap may be too wide, and levels may lie nearer one edge or both than is given."]}, "run_times": ["HSE06 single point, with a search for lower states, in our DFT code, 2 runs (84 to 85 atoms): 163 to 273 s each on 8 vCPUs (AMD EPYC, Intel Xeon).", "HSE06 relaxation, with a search for lower states, in our DFT code, 15 runs (84 to 85 atoms): 75 to 2,356 s each on 8 vCPUs (AMD EPYC, Intel Xeon).", "HSE06 band edges of the host in our DFT code (14 atoms): 12 s on 16 vCPUs (AMD EPYC).", "HSE06 relaxation of the host's own cell in our DFT code (14 atoms): 20 s on 8 vCPUs (AMD EPYC).", "HSE06 band edges of the host in our DFT code (14 atoms): 80 s on 8 vCPUs (Intel Xeon).", "DD-RSH-CAM single point, with a search for lower states, in our DFT code, 2 runs (84 to 85 atoms): 335 to 493 s each on 8 vCPUs (AMD EPYC).", "DD-RSH-CAM relaxation, with a search for lower states, in our DFT code, 15 runs (84 to 85 atoms): 305 to 4,160 s each on 8 vCPUs (AMD EPYC, Intel Xeon).", "DD-RSH-CAM band edges of the host in our DFT code (14 atoms): 18 s on 16 vCPUs (AMD EPYC).", "DD-RSH-CAM relaxation of the host's own cell in our DFT code (14 atoms): 108 s on 8 vCPUs (Intel Xeon).", "DD-RSH-CAM band edges of the host in our DFT code (14 atoms): 52 s on 8 vCPUs (AMD EPYC).", "HSE06 single point of a reference in our DFT code (1 atoms): 19 s on 8 vCPUs (AMD EPYC).", "r²SCAN single point, with a search for lower states, in our DFT code, 10 runs (84 to 85 atoms): 34 to 332 s each on 8 vCPUs (AMD EPYC, Intel Xeon).", "r²SCAN single point of a reference in our DFT code (1 atoms): 4 s on 8 vCPUs (AMD EPYC).", "G₀W₀ of the host in our DFT code (14 atoms): 7 s on 16 vCPUs (AMD EPYC).", "G₀W₀ of a doped supercell in our DFT code, 3 runs (85 atoms): 50 to 128 s each on 16 vCPUs (AMD EPYC)."]}